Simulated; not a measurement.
{"formula": "Sr4ScRh2O9", "space_group": "P321", "property": "band gap", "method": {"name": "HSE06, without phonons or spin–orbit coupling", "program": "dft", "known_error": "In our one test on a magnet of a 4d or 5d metal HSE06's gap was about 2 eV wider than the measured one, and in 44 magnetic insulators of 3d metals it missed by 0.7 eV on average."}, "notes": ["Whether the gap is direct is judged in the zone of the magnetic cell, which is twice as large as the crystal's primitive cell and folds its bands.", "An atomic sphere holds only a third to three quarters of a 4d or 5d ion's spin.", "The remaining notes are on the crystal's structure and ground state.", "r²SCAN can choose the wrong magnetic order, or give one to a crystal that really has none."], "caution": "Some of these results are doubtful; see the notes after them.", "values": {"band_gap_eV": 1.66, "gap_type": "direct", "least_direct_gap_eV": 1.66, "sizes_of_the_largest_moments_within_atomic_spheres_μB": {"Rh": 0.4}}, "structure": {"cell": {"a": 9.689, "c": 8.038}, "sites": [["Sr", "3e", 0.3644, 0, 0], ["Sr", "3f", 0.3241, 0, 0.5], ["Sr", "6g", 0.03, 0.6958, 0.7505], ["Sc", "1a", 0, 0, 0], ["Sc", "2d", "1/3", "2/3", 0.2372], ["Rh", "2c", 0, 0, 0.3399], ["Rh", "2d", "1/3", "2/3", 0.5756], ["Rh", "2d", "1/3", "2/3", 0.8963], ["O", "3f", 0.8379, 0, 0.5], ["O", "6g", 0.0052, 0.1635, 0.1814], ["O", "6g", 0.1568, 0.5107, 0.7364], ["O", "6g", 0.1805, 0.684, 0.0542], ["O", "6g", 0.1879, 0.6888, 0.4177]], "relaxed_in": "r²SCAN", "starting_structure": "a guess, made by putting other elements into another crystal's structure, and relaxing or resizing it with learned potentials"}, "ground_state": {"method": "r²SCAN", "program": "dft", "energy_above_hull_meV_per_atom": 0, "band_gap_eV": 0.47, "magnetic_order": "antiferromagnetic"}, "notes_on_the_results": {"notes": ["HSE06 can hold up moments and open a false gap in a compound of a 4d or 5d metal that is really a metal, as many ruthenates and molybdates are.", "The remaining notes are on the crystal's structure and ground state.", "The ground state leaves out spin–orbit coupling, which is strong on Rh, and can change or remove the moments, and with them the order and any gap."]}, "run_times": {"this_property": ["HSE06 single point with band energies (96 atoms, 4 k-points, bands at 1 k-point, spin-polarised): 3.6 min on 32 vCPUs (Intel Xeon)."]}}